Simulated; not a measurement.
{"material": "amorphous Sb₂₀Te₈₀", "nominal_atomic_percent": {"Sb": 20.0, "Te": 80.0}, "how_its_cells_were_made": "A learned potential (a NEP) cooled 6 melts of about 100 atoms (starting temperature 1200 K) at 0.7 to 2.1 K/ps, under 0.3 GPa, and another, PET-MAD, annealed them. VASP, in r²SCAN+rVV10 without spin, then relaxed each glass's atoms and volume at 0 K. The melts were cooled under a load, which was chosen to bring six trial glasses near their measured densities. So fast a quench leaves more disorder than a real glass has, and the composition may really crystallise or unmix.", "remarks": ["Some of these results are doubtful; see the notes after them."], "cell": "Number 2 of 5. One cell's values scatter about the glass's.", "atoms_in_the_cell": {"Sb": 20, "Te": 80}, "structure": {"method": "A learned potential's quench, last relaxed in r²SCAN+rVV10 by our DFT code.", "cubic_cell_side_angstrom": 15.321, "positions_angstrom": {"Sb": [[2.35, 4.93, 2.02], [5.78, 3.61, 10.11], [12.53, 8.78, 1.63], [0.53, 2.95, 13.98], [8.98, 1.49, 8.03], [3.95, 3.28, 6.78], [13.93, 0.56, 11.17], [4.99, 10.61, 13.37], [8.36, 8.29, 0.68], [11.21, 8.78, 7.71], [5.41, 14.58, 11.88], [1.06, 10.03, 11.67], [9.62, 14.45, 3.86], [6.03, 15.29, 4.64], [13.8, 14.51, 4.54], [0.29, 12.54, 8.68], [8.54, 6.59, 12.31], [9.24, 1.74, 12.17], [7.26, 1.35, 0.63], [13.43, 4.37, 1.62]], "Te": [[2.28, 9.28, 3.2], [2.95, 1.31, 14.5], [9.35, 5.28, 7.06], [1.6, 12.96, 5.24], [5.21, 13.59, 14.54], [11.97, 13.73, 11.07], [11.92, 5.97, 7.63], [8.72, 3.74, 10.2], [6.12, 7.24, 10.95], [2.33, 10.69, 14.31], [0.4, 3.49, 10.91], [7.03, 5.54, 14.57], [8.65, 7.97, 8.58], [3.48, 11.02, 10.37], [11.71, 1.26, 4.62], [11.78, 2.06, 7.99], [12.73, 3.81, 13.79], [11.89, 12.78, 7.97], [2.76, 9.32, 7.85], [6.4, 1.71, 12.85], [15.07, 6.79, 1.52], [9.07, 14.94, 10.2], [4.3, 12.92, 6.31], [7.66, 7.79, 4.07], [5.91, 10.14, 0.87], [13.15, 4.65, 4.59], [2.62, 14.21, 9.04], [0.12, 10.6, 4.88], [9.65, 5.89, 4.12], [13.94, 9.24, 13.4], [2.19, 7.29, 11.45], [6.32, 11.51, 8.99], [11.82, 6.48, 13.7], [5.62, 5.44, 7.88], [2.27, 13.31, 2.19], [12.01, 12.44, 5.11], [15.28, 6.52, 9.68], [14.67, 6.93, 5.06], [15.05, 9.2, 8.89], [2.78, 0.33, 11.73], [5.55, 1.32, 8.42], [4.89, 3.5, 2.2], [8.42, 14.26, 6.42], [14.01, 14.72, 7.85], [10.03, 10.55, 1.66], [8.15, 1.65, 3.47], [8.87, 10.54, 9.87], [6.86, 13.28, 2.87], [5.7, 4.33, 4.75], [1.78, 5.03, 5.25], [3.34, 7.76, 5.29], [12.19, 6.57, 10.82], [2.45, 0.91, 5.33], [13.37, 11.67, 14.48], [1.32, 1.14, 8.02], [2.21, 13.79, 14.63], [9.43, 14.9, 0.04], [14.79, 12.84, 11.44], [9.1, 10.14, 4.29], [4.37, 7.96, 1.53], [3.69, 0.46, 2.55], [8.96, 3.54, 15.22], [0.67, 6.79, 14.11], [8.06, 13.02, 13.8], [2.85, 4.95, 14.43], [11.97, 9.32, 10.4], [14.01, 0.65, 14.0], [5.97, 11.25, 4.88], [0.08, 2.66, 5.18], [8.97, 9.21, 13.41], [12.57, 8.77, 4.44], [2.67, 4.56, 9.7], [11.77, 1.5, 1.81], [0.49, 2.7, 1.73], [10.75, 6.38, 1.31], [14.45, 11.35, 1.78], [4.69, 7.66, 13.31], [13.04, 14.06, 1.79], [12.1, 2.89, 10.81], [5.6, 9.41, 7.29]]}}, "density": {"method": "The volume that VASP's r²SCAN+rVV10 gave after the learned potential's quench.", "known_error": "It was about 4% under the measured density in 32 chalcogenide glasses and films.", "g_per_cm3": 5.84}, "thermal_conductivity": {"method": "Calculated by the harmonic theory of Allen and Feldman, in r²SCAN+rVV10 without spin, by our plane-wave PAW DFT code. That relaxed the cell's atoms again at its volume, to 0.003 eV/Å, and found its force constants by perturbation theory, at 300 eV and Γ. They were interpolated to 4×4×4 wavevectors. The long-ranged forces of the Born charges are left out in this cell, where the filled and empty levels at that k-point, which may be a defect's, lie within 0.5 eV, and the levels there are smeared by 0.05 eV. A mode's diffusivity sums its couplings to the others by the heat flux, and we gave that sum's delta function a Gaussian's standard deviation of 0.26 meV, which is four spacings of the lower half of the modes. The modes have Bose–Einstein statistics, and the structure is frozen at every temperature. Anharmonicity, the long free paths of sound waves, any electrons' heat and a film's interfaces are left out.", "known_error": "It usually reads low, and it failed its check on changes. For about 35 chalcogenide glasses and films at room temperature, it gave a median of about 0.75 of the measured value, and 0.6 to 1.15 for eight in ten. Most bulk selenides read about 0.7, as did Ge₂Sb₂Te₅, the best-measured film, while one laboratory's films and two Te-rich glasses mostly read high. It followed the changes among bulk Ge–Ga–Se glasses, but among like tellurides it did worse than assuming none. Other temperatures are unchecked, and many such glasses soften or crystallise below 600 K.", "cautions": ["Some of these results are doubtful; see the notes after them."], "at_300_k_w_per_m_k": 0.161, "along_x_y_and_z_at_300_k_w_per_m_k": [0.156, 0.156, 0.172], "by_temperature_w_per_m_k": {"100 K": 0.152, "150 K": 0.158, "200 K": 0.16, "250 K": 0.161, "300 K": 0.161, "400 K": 0.162, "500 K": 0.162, "600 K": 0.162}, "notes_on_the_results": {"cautions": ["In this cell, some interpolated modes away from Γ are imaginary, and are left out."]}}, "notes_on_the_results": {"remarks": ["3 of the 6 melts showed Bragg peaks at first, and ended amorphous only when cooled again, faster.", "1 of the 6 melts ended with crystallites or stacked layers, and is left out."]}, "run_times": ["r²SCAN+rVV10 relaxation, perturbation theory and Allen–Feldman sums in our DFT code (100 atoms): 3,308 s on 16 vCPUs (AMD EPYC)."]}